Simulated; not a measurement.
{"series": "Guests in place of Rh at the Σ3 (112)[1-10] symmetric tilt boundary of RhAl (CsCl type)", "what_changes": "the guest", "about": "These values are gathered from the members' own records, and the series may have further members that aren't given here. A pair of members is compared in the methods that have both. The methods disagree on it if two put it in opposite orders, each by more than any stated margin, and it's otherwise too close to tell if one is within that margin. Signs are counted likewise. A percentage is null where the mean size is within the margin. Agreement between methods doesn't show that they're right.", "quantities": [{"quantity": "segregation energy, in eV: the guest's lowest form at the boundary less its lowest in the bulk, so negative where it's bound", "methods_and_checks": [{"for": ["Mg in place of Rh", "Al in place of Rh", "Si in place of Rh", "P in place of Rh", "Ti in place of Rh", "Ni in place of Rh", "Cu in place of Rh", "Zn in place of Rh", "Ge in place of Rh", "Zr in place of Rh", "Nb in place of Rh", "Mo in place of Rh", "Ru in place of Rh", "Ag in place of Rh", "Sn in place of Rh", "Ta in place of Rh", "W in place of Rh"], "about": "r²SCAN relaxations, from a learned potential's search, with the other methods as single points on those structures, scaled to their own lattices. They're at 0 K, with one guest in a small periodic cell. A guest is kept to its named sort of site, in the bulk too, though it may prefer another. In our tests on 6 cases in conducting compounds, twice the area moved the lowest segregation energy by 0.03 eV on average (3% of the mean size, and at most 0.05 eV), and the change in the work of separation by 0.02 eV on average (2% of the mean size, and at most 0.03 eV). Harder searches on other potentials found a form over 0.05 eV lower, in the bulk or at the boundary, in 1 of 20 random cases, and on the faces in 1 of 20. The wider cells were of NiAl, RuAl and TiN, the searches were in those, ZrN and TaN, and neither had a silicide or an antisite. Too few measurements could be compared to pass or fail our segregation energies in conducting compounds. Against the only one, a loosely measured free energy in NiAl, r²SCAN bound the guest too strongly, by 438% of the measured size."}, {"for": ["S in place of Rh", "Cl in place of Rh"], "about": "r²SCAN relaxations, from a learned potential's search, with the other methods as single points on those structures, scaled to their own lattices. They're at 0 K, with one guest in a small periodic cell. A guest is kept to its named sort of site, in the bulk too, though it may prefer another. In our tests on 6 cases in conducting compounds, twice the area moved the lowest segregation energy by 0.03 eV on average (3% of the mean size, and at most 0.05 eV), and the change in the work of separation by 0.02 eV on average (2% of the mean size, and at most 0.03 eV). Harder searches on other potentials found a form over 0.05 eV lower, in the bulk or at the boundary, in 1 of 20 random cases, and on the faces in 1 of 20. The wider cells were of NiAl, RuAl and TiN, the searches were in those, ZrN and TaN, and neither had a silicide or an antisite. The perfect crystal's energy, from which a segregation energy counts, is corrected to a cell of 432 sites, by r²SCAN's change there, in every method. Too few measurements could be compared to pass or fail our segregation energies in conducting compounds. Against the only one, a loosely measured free energy in NiAl, r²SCAN bound the guest too strongly, by 438% of the measured size."}, {"for": ["Mn in place of Rh", "Co in place of Rh"], "about": "r²SCAN relaxations, from a learned potential's search, with the other methods as single points on those structures, scaled to their own lattices. They're at 0 K, with one guest in a small periodic cell. A guest is kept to its named sort of site, in the bulk too, though it may prefer another. In our tests on 6 cases in conducting compounds, twice the area moved the lowest segregation energy by 0.03 eV on average (3% of the mean size, and at most 0.05 eV), and the change in the work of separation by 0.02 eV on average (2% of the mean size, and at most 0.03 eV). Harder searches on other potentials found a form over 0.05 eV lower, in the bulk or at the boundary, in 1 of 20 random cases, and on the faces in 1 of 20. The wider cells were of NiAl, RuAl and TiN, the searches were in those, ZrN and TaN, and neither had a silicide or an antisite. Too few measurements could be compared to pass or fail our segregation energies in conducting compounds. Against the only one, a loosely measured free energy in NiAl, r²SCAN bound the guest too strongly, by 438% of the measured size."}], "members": [{"member": "Mg in place of Rh", "r²SCAN": -1.13, "PBEsol": -1.08, "RPBE": -1.03}, {"member": "Al in place of Rh", "r²SCAN": -1.3, "PBEsol": -1.26, "RPBE": -1.19}, {"member": "Si in place of Rh", "r²SCAN": -1.33, "PBEsol": -1.24, "RPBE": -1.15}, {"member": "P in place of Rh", "r²SCAN": -1.34, "PBEsol": -1.24, "RPBE": -1.17}, {"member": "S in place of Rh", "r²SCAN": -1.4, "PBEsol": -1.27, "RPBE": -1.2}, {"member": "Cl in place of Rh", "r²SCAN": -1.48, "PBEsol": -1.28, "RPBE": -1.25}, {"member": "Ti in place of Rh", "note": "In PBEsol and RPBE, at the boundary, there's no value. Another form or spin state lies over 0.05 eV below r²SCAN's lowest there, in those methods.", "r²SCAN": -0.68}, {"member": "Mn in place of Rh", "r²SCAN": -0.39, "PBEsol": 0.43, "RPBE": 0.1}, {"member": "Co in place of Rh", "r²SCAN": -0.17, "PBEsol": -0.01, "RPBE": -0.05}, {"member": "Ni in place of Rh", "r²SCAN": -0.4, "PBEsol": -0.38, "RPBE": -0.36}, {"member": "Cu in place of Rh", "r²SCAN": -0.75, "PBEsol": -0.71, "RPBE": -0.68}, {"member": "Zn in place of Rh", "r²SCAN": -1.09, "PBEsol": -1.03, "RPBE": -1.0}, {"member": "Ge in place of Rh", "r²SCAN": -1.3, "PBEsol": -1.21, "RPBE": -1.14}, {"member": "Zr in place of Rh", "r²SCAN": -1.39, "PBEsol": -1.29, "RPBE": -1.2}, {"member": "Nb in place of Rh", "r²SCAN": -0.96, "PBEsol": -1.0, "RPBE": -0.91}, {"member": "Mo in place of Rh", "r²SCAN": -0.26, "PBEsol": -0.26, "RPBE": -0.22}, {"member": "Ru in place of Rh", "r²SCAN": 0.16, "PBEsol": 0.16, "RPBE": 0.16}, {"member": "Ag in place of Rh", "r²SCAN": -1.0, "PBEsol": -0.93, "RPBE": -0.9}, {"member": "Sn in place of Rh", "r²SCAN": -1.78, "PBEsol": -1.67, "RPBE": -1.59}, {"member": "Ta in place of Rh", "r²SCAN": -1.19, "PBEsol": -1.21, "RPBE": -1.13}, {"member": "W in place of Rh", "r²SCAN": -0.52, "PBEsol": -0.52, "RPBE": -0.47}], "agreement": {"margin": 0.05, "PBEsol against r²SCAN": {"on_each_member's_sign": {"agree": 18, "disagree": 1, "too_close_to_tell": 1}, "on_each_pair's_order": {"agree": 161, "disagree": 3, "too_close_to_tell": 26}, "mean_difference": 0.101, "mean_absolute_difference_as_percent_of_the_mean_size": 11.1, "mean_absolute_difference_in_changes_between_members_as_percent_of_their_mean_size": 23.8}, "RPBE against r²SCAN": {"on_each_member's_sign": {"agree": 18, "disagree": 1, "too_close_to_tell": 1}, "on_each_pair's_order": {"agree": 167, "disagree": 2, "too_close_to_tell": 21}, "mean_difference": 0.132, "mean_absolute_difference_as_percent_of_the_mean_size": 13.7, "mean_absolute_difference_in_changes_between_members_as_percent_of_their_mean_size": 18.1}}}, {"quantity": "change in the ideal work of separation, in eV for each guest, when the boundary is parted into two free faces, with the guest in its lowest form on or just under either face", "methods_and_checks": [{"for": ["Mg in place of Rh", "Al in place of Rh", "Si in place of Rh", "P in place of Rh", "S in place of Rh", "Cl in place of Rh", "Ti in place of Rh", "Ni in place of Rh", "Cu in place of Rh", "Zn in place of Rh", "Ge in place of Rh", "Zr in place of Rh", "Nb in place of Rh", "Mo in place of Rh", "Ag in place of Rh", "Sn in place of Rh", "Ta in place of Rh", "W in place of Rh"], "about": "r²SCAN relaxations, from a learned potential's search, with the other methods as single points on those structures, scaled to their own lattices. They're at 0 K, with one guest in a small periodic cell. A guest is kept to its named sort of site, in the bulk too, though it may prefer another. In our tests on 6 cases in conducting compounds, twice the area moved the lowest segregation energy by 0.03 eV on average (3% of the mean size, and at most 0.05 eV), and the change in the work of separation by 0.02 eV on average (2% of the mean size, and at most 0.03 eV). Harder searches on other potentials found a form over 0.05 eV lower, in the bulk or at the boundary, in 1 of 20 random cases, and on the faces in 1 of 20. The wider cells were of NiAl, RuAl and TiN, the searches were in those, ZrN and TaN, and neither had a silicide or an antisite. Too few measurements could be compared to pass or fail our changes to cohesion in conducting compounds. r²SCAN had the right sign for 0 of 2 guests that mechanical tests find to strengthen NiAl's boundaries, or for 2 of 2 with the guest left where the cut finds it. No other compound was checked."}, {"for": ["Mn in place of Rh", "Co in place of Rh"], "about": "r²SCAN relaxations, from a learned potential's search, with the other methods as single points on those structures, scaled to their own lattices. They're at 0 K, with one guest in a small periodic cell. A guest is kept to its named sort of site, in the bulk too, though it may prefer another. In our tests on 6 cases in conducting compounds, twice the area moved the lowest segregation energy by 0.03 eV on average (3% of the mean size, and at most 0.05 eV), and the change in the work of separation by 0.02 eV on average (2% of the mean size, and at most 0.03 eV). Harder searches on other potentials found a form over 0.05 eV lower, in the bulk or at the boundary, in 1 of 20 random cases, and on the faces in 1 of 20. The wider cells were of NiAl, RuAl and TiN, the searches were in those, ZrN and TaN, and neither had a silicide or an antisite. Too few measurements could be compared to pass or fail our changes to cohesion in conducting compounds. r²SCAN had the right sign for 0 of 2 guests that mechanical tests find to strengthen NiAl's boundaries, or for 2 of 2 with the guest left where the cut finds it. No other compound was checked."}], "members": [{"member": "Mg in place of Rh", "r²SCAN": -1.75, "PBEsol": -1.93, "RPBE": -1.44}, {"member": "Al in place of Rh", "r²SCAN": -1.57, "PBEsol": -1.69, "RPBE": -1.26}, {"member": "Si in place of Rh", "r²SCAN": -2.39, "PBEsol": -2.31, "RPBE": -1.93}, {"member": "P in place of Rh", "r²SCAN": -2.9, "PBEsol": -2.71, "RPBE": -2.35}, {"member": "S in place of Rh", "r²SCAN": -3.21, "PBEsol": -2.92, "RPBE": -2.74}, {"member": "Cl in place of Rh", "r²SCAN": -4.91, "PBEsol": -4.41, "RPBE": -4.56}, {"member": "Ti in place of Rh", "note": "In PBEsol and RPBE, at the boundary, there's no value. Another form or spin state lies over 0.05 eV below r²SCAN's lowest there, in those methods.", "r²SCAN": -0.84}, {"member": "Mn in place of Rh", "r²SCAN": -0.81, "PBEsol": -0.5, "RPBE": -0.43}, {"member": "Co in place of Rh", "r²SCAN": 0.26, "PBEsol": 0.01, "RPBE": 0.04}, {"member": "Ni in place of Rh", "r²SCAN": -0.2, "PBEsol": -0.25, "RPBE": -0.15}, {"member": "Cu in place of Rh", "r²SCAN": -0.5, "PBEsol": -0.57, "RPBE": -0.43}, {"member": "Zn in place of Rh", "r²SCAN": -1.23, "PBEsol": -1.31, "RPBE": -1.13}, {"member": "Ge in place of Rh", "r²SCAN": -2.7, "PBEsol": -2.61, "RPBE": -2.28}, {"member": "Zr in place of Rh", "r²SCAN": -1.65, "PBEsol": -1.64, "RPBE": -1.17}, {"member": "Nb in place of Rh", "r²SCAN": 0.22, "PBEsol": 0.21, "RPBE": 0.33}, {"member": "Mo in place of Rh", "r²SCAN": 0.77, "PBEsol": 0.83, "RPBE": 0.85}, {"member": "Ag in place of Rh", "r²SCAN": -1.11, "PBEsol": -1.11, "RPBE": -1.03}, {"member": "Sn in place of Rh", "r²SCAN": -3.61, "PBEsol": -3.51, "RPBE": -3.19}, {"member": "Ta in place of Rh", "r²SCAN": 0.14, "PBEsol": 0.11, "RPBE": 0.23}, {"member": "W in place of Rh", "r²SCAN": 0.82, "PBEsol": 0.76, "RPBE": 0.82}], "agreement": {"margin": 0.05, "PBEsol against r²SCAN": {"on_each_member's_sign": {"agree": 18, "disagree": 0, "too_close_to_tell": 1}, "on_each_pair's_order": {"agree": 166, "disagree": 2, "too_close_to_tell": 3}, "mean_difference": 0.0411, "mean_absolute_difference_as_percent_of_the_mean_size": 8.1, "mean_absolute_difference_in_changes_between_members_as_percent_of_their_mean_size": 10.9}, "RPBE against r²SCAN": {"on_each_member's_sign": {"agree": 18, "disagree": 0, "too_close_to_tell": 1}, "on_each_pair's_order": {"agree": 165, "disagree": 2, "too_close_to_tell": 4}, "mean_difference": 0.237, "mean_absolute_difference_as_percent_of_the_mean_size": 16.1, "mean_absolute_difference_in_changes_between_members_as_percent_of_their_mean_size": 13.0}}}]}